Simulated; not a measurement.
{"formula": "PtAu2Sb6", "space_group": "P-31m", "property": "optical response and colour of a metal", "method": {"name": "r²SCAN+rVV10", "program": "dft", "known_error": "In our tests on 21 metals, its reflectance near 633 nm missed the measured one by 4 percentage points in the median, but by 19 to 28 in copper, TiN and AuAl₂, and in an earlier test by 38 in VN."}, "notes": ["The spectrum is that of independent particles, without local fields or spin–orbit coupling. The free electrons' damping isn't calculated, but taken as 0.1 eV. The transitions between bands are smeared by 0.1 eV, and their lifetimes, which would smooth peaks and dips, are left out.", "A reflectance is a flat surface's at normal incidence, and the colour is that of its mirror reflection in daylight. They and ε are means over polarisations. The film is free-standing and has that mean ε, and the sunlight is AM1.5G. The sphere is far smaller than the wavelength, and a value for a range is a mean over photon energy.", "r²SCAN+rVV10 puts the filled d bands of Au too high, so any transitions from them begin too low, in a true metal by some tenths of an eV.", "The lowest plasmon is taken as the first energy at which ε₁ rises through zero with an ε₂ under 2, or under 5 if that zero is sharp. The strongest peak of energy loss can lie far higher. Over 8 eV ε₁ often grazes zero, so the plasmon can be many eV wide, and another zero could have counted. Its energy hasn't been tested against measurement."], "values": {"unscreened_plasma_energy_of_free_electrons_eV": 4.27, "least_unscreened_plasma_energy_over_polarisations_eV": 4.07, "polarisation_of_plasmon_and_onset": "none, as they are those of the mean ε", "lowest_plasmon_eV": 15.7, "interband_onset_eV": null, "reflectance_percent": {"450 nm": 65, "550 nm": 70, "633 nm": 66, "650 nm": 66}, "permittivity_at_633_nm": {"ε1": -9.2, "ε2": 32}, "interband_ε2": {"0.5 eV": 107, "0.75 eV": 69, "1 eV": 53, "1.25 eV": 40, "1.5 eV": 33, "2 eV": 32, "3 eV": 14, "5 eV": 5.6}, "plasmonic_quality_−ε1/ε2_at_633_nm": 0.29, "colour_CIELAB": {"L*": 86, "a*": -3, "b*": 3, "C*": 4}, "sunlight_absorbed_by_an_opaque_piece_percent": 32, "daylight_through_a_10_nm_film_percent": 14, "width_of_hyperbolic_range_eV": 0.0, "absorption_of_a_small_sphere_in_water_um2_per_um3": {"400 to 700 nm": 12, "700 to 1350 nm": 3.7}, "mean_interband_ε2_from_800_to_2500_nm": 57}, "structure": {"cell": {"a": 6.958, "c": 5.456}, "sites": [["Pt", "1a", 0, 0, 0], ["Au", "2d", "1/3", "2/3", 0.5], ["Sb", "6k", 0.3568, 0, 0.2047]], "relaxed_in": "r²SCAN+rVV10", "starting_structure": "a calculated one from the Alexandria database"}, "ground_state": {"method": "r²SCAN+rVV10", "program": "dft", "energy_above_hull_meV_per_atom": 112, "magnetic_order": "none"}, "notes_on_the_results": {"notes": ["The free electrons' plasma energy is 4.27 eV (4.4 across c and 4.1 along c). With the transitions between bands, the lowest plasmon lies at 15.70 eV, where the mean ε₁ rises through zero and ε₂, with the free electrons' part, is 0.70.", "The mean ε₂ of the transitions between bands is already over 1 at 0.3 eV, the lowest energy that is looked at, so no onset is given. A clear window, in which it stays under 1 just above the plasmon, is looked for only where the plasmon lies under 5 eV.", "At 633 nm, depending on the polarisation, it reflects 70% across c and 60% along c, a contrast of 10 points.", "The absorption of a small sphere of it in water has no strong, clear peak between 0.5 and 5 eV, but rises to 98 μm² per μm³ by 5 eV. The sphere's plasmon needs ε₁ near −3.5 and a small ε₂.", "From 1.87 eV to 1.96 eV, ε₁ is negative for one polarisation and positive for another. But to count as hyperbolic it has to be larger in size than ε₂ in both, and no such range is 0.05 eV wide. Within that stretch it comes nearest at 1.92 eV, where ε is −13 + 35i across c and 0.22 + 29i along c."]}, "run_times": {"this_property": ["r²SCAN+rVV10 single point with independent-particle optics (9 atoms, 324 k-points, 144 bands, k·p interpolation between the k-points): 2.1 min on 4 vCPUs (AMD EPYC)."]}}